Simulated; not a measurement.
{"formula": "B6P", "space_group": "R-3m", "property": "sound speeds, the Debye temperature, and rough estimates of the thermal conductivity", "method": {"name": "Christoffel's equation for sound, starting from the crystal as relaxed in BLYP", "program": "dft", "run_in": "BLYP", "by_quantity": ["Debye temperature, longitudinal speed of sound, transverse speed of sound: BLYP, from the elastic constants"], "in_general": "The elastic constants, from strained cells in the ground state's own method, give the speeds and the Debye temperature. Cahill's model gives the conductivity of a glass, and Slack's formula a rough one for the crystal, with no scattering calculated and the anharmonicity guessed from Poisson's ratio. In our test on 51 measured crystals, with r²SCAN's elastic constants, Slack's was typically off by a factor of 2.6, either way. The ground state's own program gives the stresses. Our own scripts fit the elastic constants to them, and apply the published formulas."}, "structure": {"cell": {"a": 6.026, "c": 11.94}, "sites": [["B", "18h", 0.1051, 0.8949, 0.3831], ["B", "18h", 0.1551, 0.8449, 0.5286], ["P", "6c", 0, 0, 0.0954]], "relaxed_in": "BLYP", "starting_structure": "a calculated one from the Materials Project"}, "values": {"longitudinal_sound_speed_of_a_polycrystal_in_km/s": 13.21, "shear_sound_speed_of_a_polycrystal_in_km/s": 8.68, "Debye_mean_of_the_sound_speeds_in_km/s": 9.51, "highest_sound_speed_in_any_direction_in_km/s": 13.51, "lowest_sound_speed_in_any_direction_in_km/s": 8.49, "acoustic_impedance_of_a_polycrystal_in_MRayl": 33.6, "Debye_temperature_from_the_elastic_constants_in_K": 1364, "least_lattice_thermal_conductivity_at_300_K_by_Cahill's_model_in_W/(m_K)": 1.79, "lattice_thermal_conductivity_at_300_K_by_Slack's_formula_in_W/(m_K)": 134.1}, "notes_on_the_results": {"notes": ["Sound, from the elastic constants by the DFT code's BLYP: in a polycrystal 13.21 km/s lengthwise and 8.68 in shear, from a bulk modulus of 188 GPa, a shear modulus of 192 GPa and a density of 2.54 g/cm³. Its acoustic impedance is 33.6 MRayl.", "The three waves' speeds in km/s are 13.41, 8.92 and 8.56 along a; 12.59, 8.77 and 8.77 along c. Over all directions they range from 8.49 to 13.51.", "Debye temperature: 1364 K, from a mean speed of 9.51 km/s, which is over the single crystal's directions and weights the slowest waves most.", "Cahill's model gives 1.79 W/(m K) at 300 K for the conductivity that its lattice would have as a glass, which is roughly the least that it could have.", "Slack's formula gives 130 W/(m K) at 300 K, for 14 atoms in the primitive cell and a Grüneisen parameter of 1.02, which is only guessed from Poisson's ratio, 0.12. No scattering of phonons was calculated."]}, "run_times": {"this_calculation": ["BLYP relaxation in a fixed cell for the elastic constants, 4 runs (14 atoms, 175 k-points): from 4 s to 8 s (both of those: 4 steps) on 16 vCPUs, summing to 20 s."]}}